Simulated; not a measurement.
{"formula": "Zn2Fe3RhO8", "space_group": "R-3m", "property": "phonon spectrum", "method": {"name": "harmonic phonons by finite displacements in r²SCAN+U", "program": "The DFT code for the forces and phonopy 4.13 for the interpolation, with our own scripts for the force constants and sums", "known_error": "In our tests of r²SCAN on magnetic insulators, mostly with a U, the highest optical frequency at Γ, without any longitudinal shift, was typically 1% from the measured one and at worst 35% (17 crystals), and the entropy, which lacks the spins' part, up to 22% too low (4)."}, "notes": ["The force constants are from frozen waves at 4 distinct wavevectors, on a superlattice that is at least 11 Å across.", "The LO–TO splitting is from Born charges and ε∞ found by perturbation theory with PBEsol+U, on the crystal as relaxed in PBEsol+U, with a U of 3.5 eV on Fe, so the longitudinal modes and the highest frequency are less sure than the rest.", "The sums over the modes are given whether or not the crystal survives to each temperature, and leave out anharmonicity, thermal expansion and the spins' part.", "An instability between the calculated wavevectors could be missed, as could a weak one to a uniform strain.", "The Debye temperature is that of a Debye spectrum with the same mean frequency, and can lie far from the usual one, which rests on the sound waves.", "The dispersion's lines are in the reciprocal axes of the conventional cell, and run from Γ up to the wave that doubles the primitive cell. A point with * is interpolated, which is least sure for the lowest branches, and can make a real mode imaginary. At ζ = 0 the longitudinal modes have their shift for that direction.", "Wavevectors q are in the reciprocal axes of the conventional cell.", "The remaining notes are on the crystal's structure and ground state.", "In our tests on oxides, the gap in r²SCAN with a U missed measured ones by 0.5 eV on average, and was about as often too wide as too narrow.", "r²SCAN+U can choose the wrong magnetic order, or give one to a crystal that really has none."], "values": {"has_imaginary_modes": false, "highest_frequency_cm-1": 657, "optical_frequencies_at_gamma_cm-1": [130, 143, 143, 146, 156, 156, 173, 173, 179, 209, 209, 286, 299, 299, 335, 335, 340, 356, 356, 380, 394, 417, 417, 445, 445, 454, 462, 477, 477, 504, 504, 535, 567, 567, 570, 570, 576, 636, 655], "frequencies_at_zone_boundary_cm-1": {"q = (1/2, 0, 1/2)": [89, 90, 108, 121, 133, 137, 148, 164, 182, 200, 206, 236, 240, 240, 257, 264, 267, 337, 338, 354, 368, 390, 399, 402, 423, 432, 442, 449, 453, 461, 477, 517, 523, 524, 528, 551, 552, 564, 601, 601, 633, 657], "q = (0, 0, 3/2)": [89, 89, 120, 120, 121, 159, 159, 164, 168, 168, 197, 214, 218, 218, 234, 302, 302, 344, 345, 345, 357, 357, 388, 396, 408, 408, 447, 447, 483, 483, 520, 520, 523, 525, 545, 545, 566, 566, 594, 606, 627, 629], "q = (0, 1/2, 1)": [103, 114, 117, 130, 145, 160, 162, 170, 174, 203, 206, 226, 228, 238, 246, 267, 271, 333, 344, 359, 367, 391, 396, 413, 416, 427, 439, 459, 462, 471, 514, 520, 526, 530, 530, 535, 545, 563, 605, 608, 613, 627]}, "dispersion_cm-1": {"(ζ, 0, 0)": {"ζ = 0": [0, 0, 0, 130, 143, 143, 146, 156, 158, 173, 173, 179, 209, 222, 286, 299, 308, 335, 335, 340, 356, 380, 395, 417, 417, 418, 445, 454, 462, 470, 477, 499, 504, 504, 535, 567, 567, 570, 576, 619, 636, 655], "ζ = 3/4*": [83, 102, 125, 136, 140, 153, 153, 161, 167, 176, 181, 208, 218, 230, 264, 284, 292, 340, 351, 361, 365, 367, 396, 396, 412, 422, 436, 447, 468, 473, 499, 514, 527, 529, 544, 547, 551, 565, 597, 606, 622, 642], "ζ = 3/2": [103, 114, 117, 130, 145, 160, 162, 170, 174, 203, 206, 226, 228, 238, 246, 267, 271, 333, 344, 359, 367, 391, 396, 413, 416, 427, 439, 459, 462, 471, 514, 520, 526, 530, 530, 535, 545, 563, 605, 608, 613, 627]}, "(ζ, ζ, 0)": {"ζ = 0": [0, 0, 0, 130, 143, 143, 146, 156, 158, 173, 173, 179, 209, 222, 286, 299, 308, 335, 335, 340, 356, 380, 395, 417, 417, 418, 445, 454, 462, 470, 477, 499, 504, 504, 535, 567, 567, 570, 576, 619, 636, 655], "ζ = 1/3*": [106, 107, 124, 131, 143, 146, 159, 171, 178, 195, 207, 218, 225, 242, 255, 268, 301, 302, 345, 369, 371, 379, 401, 415, 417, 437, 443, 450, 455, 461, 495, 518, 527, 528, 532, 545, 545, 557, 597, 614, 624, 639], "ζ = 1/2": [103, 114, 117, 130, 145, 160, 162, 170, 174, 203, 206, 226, 228, 238, 246, 267, 271, 333, 344, 359, 367, 391, 396, 413, 416, 427, 439, 459, 462, 471, 514, 520, 526, 530, 530, 535, 545, 563, 605, 608, 613, 627]}, "(0, 0, ζ)": {"ζ = 0": [0, 0, 0, 130, 143, 143, 156, 156, 170, 173, 173, 179, 209, 209, 299, 299, 301, 335, 335, 340, 356, 356, 394, 395, 417, 417, 445, 445, 454, 477, 477, 504, 504, 519, 567, 567, 570, 570, 576, 576, 637, 655], "ζ = 3/4*": [49, 49, 120, 126, 144, 144, 157, 157, 164, 164, 173, 190, 213, 213, 281, 300, 300, 341, 341, 344, 356, 356, 391, 393, 414, 414, 453, 453, 465, 465, 480, 517, 517, 523, 556, 556, 569, 569, 590, 595, 624, 649], "ζ = 3/2": [89, 89, 120, 120, 121, 159, 159, 164, 168, 168, 197, 214, 218, 218, 234, 302, 302, 344, 345, 345, 357, 357, 388, 396, 408, 408, 447, 447, 483, 483, 520, 520, 523, 525, 545, 545, 566, 566, 594, 606, 627, 629]}}, "density_of_states": {"bin_width_cm-1": 40, "percent_of_modes": [0, 1, 4, 11, 9, 7, 5, 3, 7, 7, 8, 9, 5, 11, 4, 6, 1]}, "mean_frequency_cm-1": 359, "mean_frequency_by_element_cm-1": {"Zn": 184, "Fe": 244, "Rh": 248, "O": 459}, "debye_temperature_of_the_mean_frequency_K": 688, "widest_gap_cm-1": 0, "zero_point_energy_meV_per_atom": 66.7, "vibrational_free_energy_meV_per_atom": {"50 K": 67, "100 K": 65, "200 K": 58, "298 K": 43, "600 K": -39, "1000 K": -204}, "vibrational_entropy_J_per_K_mol_atoms": {"50 K": 0.8, "100 K": 3.8, "200 K": 11.2, "298 K": 18.0, "600 K": 33.1, "1000 K": 45.2}, "isochoric_heat_capacity_J_per_K_mol_atoms": {"50 K": 2.2, "100 K": 7.0, "200 K": 14.9, "298 K": 19.1, "600 K": 23.2, "1000 K": 24.3}, "isochoric_specific_heat_at_298_K_J_per_g_K": 0.505, "mean_on_site_force_constant_N_per_m": {"Zn": 159, "Fe": 240, "Rh": 495, "O": 213}, "rms_displacement_along_one_axis_at_298_K_Å": {"Zn": 0.074, "Fe": 0.069, "Rh": 0.055, "O": 0.071}, "rms_displacement_along_one_axis_at_0_K_Å": {"Zn": 0.041, "Fe": 0.04, "Rh": 0.03, "O": 0.052}, "rms_displacement_by_axis_at_298_K_Å": {"Zn": {"c": 0.071, "perpendicular to c": 0.076}, "Fe": {"c": 0.074, "perpendicular to c": 0.067}, "Rh": {"c": 0.054, "perpendicular to c": 0.056}, "O": {"c": 0.069, "perpendicular to c": 0.072}}}, "structure": {"cell": {"a": 5.986, "c": 14.63}, "sites": [["Zn", "6c", 0, 0, 0.373], ["Fe", "9d", 0.5, 0, 0.5], ["Rh", "3a", 0, 0, 0], ["O", "6c", 0, 0, 0.2395], ["O", "18h", 0.155, 0.845, 0.0874]], "relaxed_in": "r²SCAN+U (U = 2.5 eV on Fe)", "starting_structure": "a guess, made by putting other elements into another crystal's structure, and relaxing or resizing it with learned potentials"}, "ground_state": {"method": "r²SCAN+U", "program": "dft", "energy_above_hull_meV_per_atom": 0, "magnetic_order": "antiferromagnetic"}, "notes_on_the_results": {"notes": ["The optical frequencies at Γ are without the shift of the longitudinal modes, which takes none above the highest.", "The zone's boundary is listed only where a wave doubles the cell. The softest mode there has 35% of its kinetic energy on Fe, 22% on Rh, 22% on Zn and 21% on O, and moves the atoms mostly along c. Fe moves furthest.", "The spectrum has no gap wider than 6 cm⁻¹.", "The forces are those of its calculated antiferromagnetic order at 0 K."]}, "run_times": {"this_property": ["r²SCAN+U single point, 48 runs (spin-polarised): from 19 s (28 atoms, 108 k-points) to 2.1 min (56 atoms, 54 k-points) on 16 vCPUs (AMD EPYC), summing to 68 min.", "PBEsol+U single point (28 atoms, 32 k-points, spin-polarised): 21 s on 4 vCPUs (AMD EPYC).", "PBEsol+U single point, 2 runs (28 atoms, spin-polarised): 15 s (200 k-points) and 18 s (196 k-points) on 16 vCPUs (AMD EPYC).", "PBEsol+U relaxation (28 atoms, 64 k-points, spin-polarised, 5 steps): 15 s on 16 vCPUs (AMD EPYC).", "PBEsol+U single point with band energies, 2 runs (28 atoms, 196 k-points, spin-polarised): 19 s (bands at 14 k-points) and 23 s (bands at 49 k-points) on 16 vCPUs (AMD EPYC).", "PBEsol+U DFPT permittivity and Born charges with their ground state (28 atoms, 108 k-points, further k-points of its own for the field's response, spin-polarised): 83 s on 16 vCPUs (AMD EPYC).", "phonopy, phonon spectrum and thermal properties from given force constants (14 atoms): 3 s on 4 vCPUs (AMD EPYC).", "phonopy, phonon density of states from given force constants (14 atoms): 2 s on 4 vCPUs (AMD EPYC).", "phonopy, phonon dispersion from given force constants (14 atoms): 2 s on 4 vCPUs (AMD EPYC).", "Together these used 19 vCPU-hours."]}}